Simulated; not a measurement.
{"step": "N(CH3)3* + O* → CH3N(CH2)CH3* + OH*", "face": "Mo(110)", "about": "Part of a network of reactions for the thermal atomic layer deposition of Mo on itself. The slab was cut from the crystal at rev-vdW-DF2's lattice (a = 3.149 Å), and is 6.7 Å thick, with its lowest 50% of atoms held. In rev-vdW-DF2's tests of this slab with Cl, CO and an adatom, a finer k-mesh than the energies' moved an energy of adsorption by up to 0.03 eV (1.5%), a wider cell (where the site was the same) by 0.02 eV (0.8%), and more held layers by 0.02 eV (0.9%), where the percentages are of those energies' mean size. ", "method": "Plane-wave PAW DFT in our DFT code. rev-vdW-DF2 made the structures and vibrations, from starts that learned potentials proposed, and r²SCAN+rVV10, optB88-vdW and RPBE are single points on those structures. optB88-vdW is close kin to rev-vdW-DF2, so their agreement shows little, and RPBE has no dispersion, so it binds large fragments too weakly. A star marks what is adsorbed. Each fragment is alone in its cell on a clean face, where a film that grows is crowded and rough. Energies are electronic, with no zero-point energy unless they say so. The slab is Mo64, with its lowest 32 atoms held, in a cell of 1.12 nm² by 25 Å, with a dipole correction. Its k-mesh is 2×2 shifted for structures and 3×3 for energies, which are extrapolated from a Gaussian smearing of 0.2 eV. Each energy had a search for lower electronic states. rev-vdW-DF2's also tested for a magnet, and the other methods have spin only where it found one. Wavenumbers are with the slab held still, so by the reduced mass the stretch of a bond to one of its atoms is too low, by up to about half where that atom is much the lighter. Reactants and products are each at their lowest found, and apart, from runs that aren't among those timed here. Atoms count as bonded within 1.22 times the sum of their covalent radii plus 0.1 Å, and hollows of different stacking aren't told apart.", "search": "The learned potential PET-MAD began 18 scans and 40 guesses with the bonds half made, and refined the lowest, which it also tried at 24 other places. Another learned potential climbed from 32 copies of the lowest tops. DFT tried 4 of the lowest paths, and a lower one may exist. Moves between sites and conformers are taken to be faster than the step. One calculator jumped between all these structures, which is the likely cause of any warning on its trajectory's energy.", "known_errors": ["Against 15 barriers of small molecules on Ru, Rh, Ir and NiAl, derived from measurements (three are those of functionals that match molecular beams, one of them RPBE), the mean absolute error was 0.41 eV (46% of the mean size) in rev-vdW-DF2, 0.50 (55%) in r²SCAN+rVV10, 0.35 (39%) in optB88-vdW and 0.16 (18%) in RPBE. On average rev-vdW-DF2 put the 7 from the gas 0.56 eV (77%) too low, the 5 splittings on the surface 0.29 eV (31%) too low and the 3 recombinations 0.28 eV (22%) too high. In rev-vdW-DF2, 29 differences between them of over 0.2 eV (0.87 on average) were 58% off, and 86% had the right sign. So rev-vdW-DF2 missed our pass mark (0.2 eV and 25%, with differences under 50% off and 85% right in sign). RPBE met it. Trends between faces are barely tested. No measured case had a halogen, a precursor or a large ligand, or was on Mo or a silicide.", "A random 162 steps were searched again on PET-MAD alone, about three times as hard and from another seed. In rev-vdW-DF2 its top was over 0.1 eV lower (about 14% of a typical barrier) in 24, and that much higher in 11. Only 10 of the lower ones were converged saddles that lead to the products, and those were at most 0.5 eV lower.", "As a test of the program alone, VASP made r²SCAN+rVV10 single points on the same structures for 1099 steps of smaller fragments without spin. Its barriers differed from our DFT code's by a mean 0.004 eV (0.6% of their mean size), and by at most 0.03."], "outcome": "The top is a saddle that was converged on DFT's forces, with a negative curvature along its mode. DFT relaxations from its two sides gave the structures before and after it. Those could stop at 0.05 eV/Å, so either may be a shelf and no true minimum.", "top_above_the_reactants_eV": {"rev-vdW-DF2": 1.37, "r²SCAN+rVV10": 1.4, "optB88-vdW": 1.46, "RPBE": 1.59, "range": "0.22 eV, 15% of their mean size (0.09 eV without RPBE)"}, "reaction_energy_eV": {"rev-vdW-DF2": 0.37, "r²SCAN+rVV10": 0.33, "optB88-vdW": 0.49, "RPBE": 0.61, "range": "0.28 eV, 62% of their mean size (0.16 eV without RPBE)", "signs": "agree"}, "rates": {"about": "By transition-state theory, at kT/h over the highest in free energy of the top and the two sides, with no tunnelling, diffusion or count of equivalent paths. Where two fragments meet, a constant is per site, and is to be multiplied by both coverages. The adsorbate's atoms vibrate harmonically on a rigid slab, with imaginary modes and those under 50 cm⁻¹ raised to that, which understates the entropy of what is loosely bound.", "°C": [200, 300, 400], "forward": {"rev-vdW-DF2_zero_point_change_to_the_top_eV": -0.15, "rev-vdW-DF2_prefactor_over_the_top_at_300_°C_per_s": "8.8e+11", "log10_rate_constant_per_s": {"rev-vdW-DF2": [-1.1, 1.2, 2.9], "r²SCAN+rVV10": [-1.4, 1.0, 2.6], "optB88-vdW": [-2.0, 0.4, 2.2], "RPBE": [-3.4, -0.7, 1.2], "range": [2.3, 1.9, 1.7], "range_without_RPBE": [0.9, 0.8, 0.7]}}, "backward": {"rev-vdW-DF2_zero_point_change_to_the_top_eV": -0.07, "rev-vdW-DF2_prefactor_over_the_top_at_300_°C_per_s": "3.3e+12", "log10_rate_constant_per_s": {"rev-vdW-DF2": [2.7, 4.4, 5.6], "r²SCAN+rVV10": [1.9, 3.7, 5.0], "optB88-vdW": [2.9, 4.6, 5.8], "RPBE": [2.9, 4.5, 5.7], "range": [1.0, 0.9, 0.8], "range_without_RPBE": [1.0, 0.9, 0.8]}}}, "in_rev-vdW-DF2": {"apart": {"N(CH3)3*": "N to 1 Mo", "O*": "O to 3 Mo", "CH3N(CH2)CH3*": "C to 3 Mo; N to 1 Mo", "OH*": "O to 3 Mo"}, "along_the_path": {"before": {"eV_against_the_top_on_the_structures_mesh": -1.37, "parting_C6–H8_Å": 1.1, "forming_H8–O14_Å": 2.48, "bonded": "N to 1 Mo; O to 3 Mo"}, "top": {"eV_against_the_top_on_the_structures_mesh": 0.0, "parting_C6–H8_Å": 1.5, "forming_H8–O14_Å": 1.16, "bonded": "N to 1 Mo; C to 1 Mo; H to 1 Mo; O to 3 Mo"}, "after": {"eV_against_the_top_on_the_structures_mesh": -0.78, "parting_C6–H8_Å": 3.21, "forming_H8–O14_Å": 0.97, "bonded": "N to 1 Mo; C to 3 Mo; H to 1 Mo; O to 3 Mo"}}, "at_the_top": {"bonds_to_the_slab_Å": {"N5–Mo(s)": [2.32], "C6–Mo(s)": [2.47], "H8–Mo(s)": [2.04], "O14–Mo(s)": [2.06, 2.12, 2.33]}, "own_bonds_Å": {"C1–N5": 1.49, "N5–C6": 1.49, "N5–C10": 1.48, "H8–O14": 1.16}, "bader_charge_e": -1.08, "bader_charges_e": {"C1": 0.29, "N5": -0.97, "C6": -0.09, "C10": 0.28, "O14": -1.15}, "work_function_eV": {"clean": 4.84, "with_it": 3.94}, "d_band_centre_of_the_bonded_atoms_when_clean_eV": -0.21, "largest_move_of_a_slab_atom_Å": 0.18, "wavenumbers_cm-1": "1015i 83 103 139 190 208 275 292 320 351 358 423 448 499 576 673 794 954 975 1037 1049 1070 1154 1171 1203 1221 1350 1373 1406 1414 1422 1436 1444 1588 2830 2849 2867 2894 2915 3002 3013 3043", "structure_Å": "C1 0.00 0.00 3.20; H2 0.30 0.16 4.25; H3 -1.09 -0.13 3.14; H4 0.48 -0.91 2.82; N5 0.38 1.18 2.39; C6 1.87 1.34 2.35; H7 2.12 2.42 2.26; H8 2.34 -0.01 1.89; H9 2.30 1.06 3.34; C10 -0.26 2.36 3.01; H11 0.10 2.49 4.05; H12 0.00 3.28 2.45; H13 -1.35 2.24 3.01; O14 2.47 -1.04 1.39; Mo(s) 0.01 0.95 0.12; Mo(s) 2.83 0.89 0.12; Mo(s) 0.98 -1.68 0.03; Mo(s) 3.84 -1.78 0.04"}}, "run_times": ["a search for a fragment's poses with the learned potential PET-MAD (77 atoms): 346 s on 16 vCPUs (Intel Xeon).", "a search for a step's saddles with the learned potential PET-MAD (78 atoms): 691 s on 16 vCPUs (Intel Xeon).", "rev-vdW-DF2 search for a saddle and its ends in our DFT code, with the learned potential PET-MAD choosing the steps, 2 runs (78 atoms): 743 to 883 s each on 16 vCPUs (AMD EPYC).", "rev-vdW-DF2 relaxation of a slab in our DFT code (64 atoms): 29 s on 16 vCPUs (AMD EPYC).", "rev-vdW-DF2 single point on a slab in our DFT code, with a search for lower electronic states, 3 runs (64 to 78 atoms): 20 to 450 s each on 16 vCPUs (AMD EPYC, Intel Xeon).", "r²SCAN+rVV10 single point on a slab in our DFT code, with a search for lower electronic states, 2 runs (64 to 78 atoms): 166 to 349 s each on 16 vCPUs (AMD EPYC).", "optB88-vdW single point on a slab in our DFT code, with a search for lower electronic states, 2 runs (64 to 78 atoms): 41 to 59 s each on 16 vCPUs (AMD EPYC).", "RPBE single point on a slab in our DFT code, with a search for lower electronic states, 2 runs (64 to 78 atoms): 45 to 76 s each on 16 vCPUs (AMD EPYC, Intel Xeon).", "searches for saddles and their ends with a learned potential, and not DFT (78 atoms): 14 s on one shared H100.", "rev-vdW-DF2 force constants of an adsorbate by finite differences in our DFT code, 3 runs (78 atoms): 842 to 1,728 s each on 16 vCPUs (Intel Xeon)."]}